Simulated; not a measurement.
{"formula": "Ti4TaGe3", "space_group": "I4/mcm", "property": "orbital make-up of the electronic states", "method": {"name": "r²SCAN, with Löwdin's projections of the states", "program": "our DFT code", "known_error": "In our tests on 61 crystals, our DFT code and VASP agreed within 0.05 eV on a centre and 1 point on a share nine times in ten, but another choice of orbitals often changes a share by 10 to 60% of itself, and typically moves a centre by 0.1 eV, or by 0.3 for an early metal's d and 0.7 for a metal's p."}, "notes": ["Our DFT code projects the states on free atoms' orbitals, made orthogonal by Löwdin's method, and our own script averages over energy, so counts and shares are approximate.", "A shell's centre is the mean energy of the middle 80% of its filled states, over all its element's atoms, and its marks are the means around their 10% and 90% points. Its count includes its share of the bonds, so a formally empty shell has one too.", "Energies are from the Fermi level, and states are counted down to −17 eV. A shell may have gaps between its marks, so its centre is a mean and needn't be a level. Weight in a distant band can pull a mark far out, and the centre too.", "Densities of states are of both spins, and are converged to about 5%, except beside narrow peaks and in dips. Those at the Fermi level are averaged over about 0.1 eV, so beside a steep edge they take in its tail.", "The rest of the states lies in shells that aren't named, such as most elements' outer s, or in no orbital, as between the atoms. Most metals' empty p shells aren't projected on, so their neighbours' counts and shares take in part of that weight.", "These states are calculated without spin–orbit coupling, which would split Ta 5d."], "structure": {"cell": {"a": 9.994, "c": 5.168}, "sites": [["Ti", "16k", 0.0766, 0.2215, 0], ["Ta", "4b", 0, 0.5, 0.25], ["Ge", "4a", 0, 0, 0.25], ["Ge", "8h", 0.1653, 0.6653, 0]], "relaxed_in": "r²SCAN", "starting_structure": "a calculated one from the Alexandria database"}, "values": {"filled_shells": {"Ti 3d": {"electrons_per_atom": 2.9, "centre_eV": -1.54, "lower_mark_eV": -4.7, "upper_mark_eV": -0.2}, "Ta 5d": {"electrons_per_atom": 4.1, "centre_eV": -2.32, "lower_mark_eV": -5.5, "upper_mark_eV": -0.6}, "Ge 4s": {"electrons_per_atom": 1.4, "centre_eV": -9.23, "lower_mark_eV": -11.0, "upper_mark_eV": -5.5}, "Ge 4p": {"electrons_per_atom": 3.2, "centre_eV": -3.29, "lower_mark_eV": -5.8, "upper_mark_eV": -1.6}}, "states_at_the_fermi_level_per_eV_per_atom": 0.67, "mean_states_per_eV_per_atom_in_ranges_from_the_fermi_level": {"−1.5 to 0 eV": 0.76, "−0.3 to 0 eV": 0.79, "0 to 0.3 eV": 0.58, "0 to 1.5 eV": 0.7}, "shares_at_the_fermi_level_percent": {"Ti 3d": 71, "Ta 5d": 17, "Ge 4p": 5, "the rest": 6}, "states_at_the_fermi_level_per_eV_per_atom_of_its_element": {"Ti 3d": 0.95, "Ta 5d": 0.91, "Ge 4s": 0.007, "Ge 4p": 0.097}}, "ground_state": {"method": "r²SCAN", "program": "our DFT code", "energy_above_hull_meV_per_atom": 23, "magnetic_order": "none"}, "notes_on_the_results": {"notes": ["Within 1.5 eV of the Fermi level the density of states, per eV and atom and averaged over about 0.1 eV, is highest (1.27) at −0.75 eV. It stays above half of that from −0.93 to +0.08 eV. Within 1.5 eV of the Fermi level it is lowest (0.36) at the lower end of that range."]}, "run_times": {"this_property": ["Our DFT code, r²SCAN single point with density of states (16 atoms, 8×8×8 k-mesh, 14×14×14 k-mesh for the density of states): 57 s on 16 vCPUs (AMD EPYC)."]}}